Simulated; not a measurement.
{"formula": "Bi2WO6", "space_group": "Pca2_1", "property": "Seebeck coefficient against doping and temperature", "of": {"carriers": "holes"}, "method": {"name": "Boltzmann equation at a constant relaxation time, on HSE06's bands with spin–orbit coupling, as our own script fitted them to its levels and r²SCAN's", "program": "The DFT code and BoltzTraP2 26.3.1", "known_error": "In our only tests with gaps over 1 eV in r²SCAN, on three oxides and TiCoSb, whose gaps reach 2.2 eV, it fell short of all 14 measured coefficients, typically by a third. Our checks add no k-points between the lines that a note describes, so a value can occasionally be off by several times what they show, above all where many bands cross near an edge, as in a supercell."}, "notes": ["Each mass is that of one parabolic band with as many holes and the same conductivity or Seebeck coefficient.", "The values without an axis are for grains of all orientations side by side.", "While one sign of carrier conducts, the coefficient depends on how the relaxation time changes with energy, and not on its length. The second set of values has scattering in proportion to the density of states, which in doped crystals missed measurements by more, nearly always falling short, and sometimes had the wrong sign.", "Doping only moves the Fermi level in the static crystal's bands, which is crude at 10²¹ per cm³. Phonon drag and polarons are left out, and whether the crystal can be so doped or so heated isn't calculated."], "caution": "Some of these results are doubtful; see the notes after them.", "values": {"net_doping_per_cm3": [1e+18, 1e+19, 1e+20, 1e+21], "seebeck_coefficient_microvolt_per_K": {"300 K": [747, 548, 350, 156], "600 K": [803, 605, 406, 208], "900 K": [836, 638, 440, 242]}, "seebeck_coefficient_with_scattering_by_density_of_states_microvolt_per_K": {"300 K": [715, 517, 320, 134], "600 K": [784, 585, 387, 192], "900 K": [824, 626, 428, 232]}, "seebeck_coefficient_by_axis_microvolt_per_K": {"a": {"300 K": [760, 562, 364, 173], "600 K": [838, 640, 441, 246], "900 K": [878, 680, 482, 284]}, "b": {"300 K": [727, 529, 330, 133], "600 K": [771, 573, 374, 173], "900 K": [794, 596, 397, 195]}, "c": {"300 K": [787, 589, 391, 192], "600 K": [830, 631, 432, 230], "900 K": [856, 657, 458, 258]}}, "conductivity_over_relaxation_time_1e18_per_ohm_m_s": {"300 K": [0.0054, 0.054, 0.54, 5.4], "600 K": [0.0048, 0.048, 0.48, 4.6], "900 K": [0.0042, 0.042, 0.42, 4.0]}, "conductivity_over_relaxation_time_by_axis_1e18_per_ohm_m_s": {"a": {"300 K": [0.0029, 0.029, 0.3, 3.1], "600 K": [0.0031, 0.031, 0.31, 3.2], "900 K": [0.0033, 0.033, 0.33, 3.3]}, "b": {"300 K": [0.0097, 0.097, 0.96, 8.8], "600 K": [0.007, 0.07, 0.69, 6.3], "900 K": [0.0051, 0.051, 0.5, 4.6]}, "c": {"300 K": [0.0037, 0.037, 0.38, 4.4], "600 K": [0.0043, 0.043, 0.43, 4.4], "900 K": [0.0042, 0.042, 0.42, 4.1]}}, "fermi_level_below_the_valence_band_top_eV": {"300 K": [-0.16, -0.1, -0.04, 0.03], "600 K": [-0.37, -0.26, -0.14, 0.0], "900 K": [-0.6, -0.43, -0.25, -0.06]}, "conductivity_mass_in_electron_masses": {"300 K": [5.2, 5.2, 5.2, 5.2], "600 K": [5.9, 5.9, 5.9, 6.1], "900 K": [6.7, 6.7, 6.8, 7.0]}, "seebeck_mass_in_electron_masses": {"300 K": [7.1, 7.1, 7.1, 6.5], "600 K": [5.5, 5.5, 5.5, 5.1], "900 K": [4.7, 4.7, 4.7, 4.5]}, "highest_power_factor_over_relaxation_time_1e10_W_per_m_K2_s": {"300 K": 13, "600 K": 20, "900 K": 23}, "doping_at_that_power_factor_per_cm3": {"300 K": 9e+20, "600 K": 1e+21, "900 K": 1e+21}, "seebeck_coefficient_at_that_power_factor_microvolt_per_K": {"300 K": 166, "600 K": 208, "900 K": 242}, "gap_of_these_bands_eV": 3.31}, "structure": {"cell": {"a": 5.48, "b": 16.569, "c": 5.5}, "sites": [["Bi", "4a", 0.0228, 0.0768, 0], ["Bi", "4a", 0.0242, 0.5768, 0.4917], ["W", "4a", -0.0042, 0.7503, 0.0297], ["O", "4a", 0.0701, 0.1422, 0.6092], ["O", "4a", 0.0755, 0.643, 0.0977], ["O", "4a", 0.2149, 0.7694, 0.7952], ["O", "4a", 0.2283, 0.2688, 0.8498], ["O", "4a", 0.2356, 1.0003, 0.2863], ["O", "4a", 0.2352, 0.5005, 0.7766]], "relaxed_in": "r²SCAN", "starting_structure": "a measured one from the Crystallography Open Database"}, "ground_state": {"method": "r²SCAN", "program": "dft", "energy_above_hull_meV_per_atom": 0, "magnetic_order": "none"}, "notes_on_the_results": {"notes": ["The holes are so heavy that they may hop rather than move in bands, which the calculation assumes.", "The bands are r²SCAN's, corrected by a fit to HSE06's own levels at 34 k-points. Near the edges the fit misses a point that is left out of it by about 5 meV, on average.", "The bands have a gap of 3.31 eV, against a gap of 2.50 eV in r²SCAN with spin–orbit coupling.", "The sums count the calculated bands' states within 1.2 eV of the band edges, with BoltzTraP2's limit on the Fermi function's argument (fd._FD_XMAX) set to 60. For the second set, our script finds the mean squared velocity at each energy in bins of 0.005 meV, on up to eight randomly shifted k-meshes.", "BoltzTraP2 interpolated the bands from 621 k-points that symmetry leaves distinct, and misses further points near the edges by about 2 meV. The crystal's lattice planes lie up to 16.6 Å apart, so each k-point near a band edge was put on a line of 16 across the zone, at right angles to those planes. As a check, the sums were repeated with lines of half as many, and with a Fourier series that is smoother from one line to the next, each time with other random shifts. That changes the given tables of Seebeck coefficients and conductivities by 5% or less, with a coefficient's size taken as at least 86 μV/K and at most 500.", "The highest power factor is sought among the dopings of 10¹⁷ to 10²¹ per cm³ that give the coefficient the carriers' own sign, and leave the Fermi level within 0.5 eV of the gap. At 600 and 900 K it is still rising at one of those limits.", "The remaining notes are on the crystal's structure and ground state.", "Without spin–orbit coupling, a wide gap in r²SCAN of an oxide of Bi is typically within about 10% of the measured edge of absorption."]}, "run_times": {"this_property": ["r²SCAN+SOC single point with band energies, 8 runs (36 atoms, 18 k-points): from 37 s (bands at 4 k-points) to 2.8 min (bands at 41 k-points) on 16 vCPUs (AMD EPYC), summing to 12 min.", "Gaussian-process model of a hybrid's correction to the bands, 3 runs: 1 to 3 s each on 4 vCPUs (AMD EPYC), summing to 6 s.", "HSE06+SOC single point with band energies, 5 runs (36 atoms, 9 k-points, bands at 6 k-points, light settings): 3.3 to 4.3 min each on 32 vCPUs (AMD EPYC), summing to 19 min.", "r²SCAN+SOC single point with band energies, 10 runs (36 atoms, 18 k-points): from 2.1 min to 11 min (both of those: bands at 45 k-points) on 16 vCPUs (Intel Xeon), summing to 50 min.", "BoltzTraP2, band interpolation and Boltzmann transport, 3 runs (36 atoms, 50 bands): from 21 s (336 irreducible k-points) to 50 s (621 irreducible k-points) on 4 vCPUs (AMD EPYC), summing to 1.9 min.", "Together these used 27 vCPU-hours."]}}